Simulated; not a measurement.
{"material": "ZrNi₂Si₂ on Ge(111)", "family": "metallic compounds on silicon and germanium", "design": {"semiconductor": "Ge", "face": "(111)", "contact": "ZrNi2Si2"}, "name": "ZrNi₂Si₂ on Ge(111)", "semiconductor": "Ge", "semiconductor_face": "(111)", "contact": "ZrNi2Si2", "contact_structure": "relaxed from COD 1530965", "contact_space_group": "I4/mmm", "spin": "none, so any magnetic order is left out", "terminating_element": null, "segregated_element": null, "method": "Periodic cells of alternating semiconductor and contact, each with two interfaces and its own orientation of the contact, which takes the strain. The learned potential PET-MAD chose each cell's endings and arrangement. Our DFT code then relaxed all but the semiconductor's middle in r²SCAN (PAW, 480 eV). A barrier joins r²SCAN's Fermi level to the bulk's HSE06 band edges through the electrostatic potential in that middle, with spin–orbit coupling in the valence edge. It and the interface energy are means of the cell's two interfaces. The interface energy is against the bulk semiconductor and the strained contact, whose strain energy is the learned potential's, at the chemical potentials given, which are in the middle of any range that is left free, and against the pure element for any added atoms. That with no reservoir has each cell at the potentials that favour it least, of those that the two crystals allow. A relaxation has settled once its forces are under 0.12 eV/Å and the next step promises under 0.03 eV, or once they are under 0.35 eV/Å and two steps have gained under 0.03 eV.", "check_against_measurements": {"summary": "This method failed its comparison with measurements on such contacts. Against published barriers of 12 compound contacts on Si and Ge, half of them sputtered nitrides and most with one reading, it was 0.30 eV off (root mean square). The difference between two contacts was 0.36 eV off, which is worse than the 0.26 eV of predicting none, and had the right sign in only 7 of 18 pairs that differ by 0.2 eV or more. Three of the nitrides, including the worst miss, had an amorphous layer at the interface, which the calculation lacks, but it fails without them too. SiGe and interface energies are unchecked. So these values are this method's, and aren't known to be a real contact's.", "properties": {}}, "known_limit": "In the comparison with measurements, six of the seven contacts on Ge whose electron barriers were calculated under 0.35 eV measure 0.49 to 0.60 eV. So a low calculated electron barrier on Ge, or a high one for holes, is probably not a real contact's.", "notes": ["every interface is clean and at 0 K; the search lets the outer 3 to 4 Å of each crystal mix, which for a reactive metal can take up most or all of the contact, as that may be only 11 Å thick", "the search is short and can miss the lowest arrangement, and the barriers have no image lowering or band bending", "the k-mesh is shifted to leave out the zone's centre, so states at a band's very edge aren't sampled; a negative barrier means that the Fermi level lies in the band, and its size is rough", "VASP supplied the band edges' small steps from the k-mesh to the true extrema, and the spin–orbit shift"], "caution": "Some of these results are doubtful; see the notes after them.", "electron_barrier_eV": 0.65, "hole_barrier_eV": 0.01, "hse06_band_gap_eV": 0.65, "interface_energy_J_per_m2": 1.01, "interface_energy_with_no_reservoir_J_per_m2": 1.8, "values_are": "means over the cells", "cells_without_a_result": 0, "barrier_standard_error_eV": 0.08, "barrier_standard_error_is": "from the 0.14 eV by which such a contact's cells usually scatter", "chemical_potentials_against_the_elements_eV": {"Ge": 0.0, "Zr": -1.41, "Ni": -0.71, "Si": -0.71}, "cells": [{"contact_face": "(101)", "contact_strains_percent": [2.6, -1.9], "area_angstrom2": 97.6, "formula": "Ge106Ni41Si30Zr20", "electron_barrier_eV": 0.7, "hole_barrier_eV": -0.05, "interface_energy_J_per_m2": 1.07, "k_mesh": [4, 4, 1], "largest_force_eV_per_angstrom": 0.075, "relaxation_settled": true, "thickest_mixed_layer_angstrom": 1.2, "contact_atoms": 91, "contact_atoms_over_3.6_angstrom_from_the_semiconductors": 59, "structure_from_the_learned_potential": {"lattice_angstrom": [[-2.007, 10.427, 0.0], [-8.027, -6.951, 0.0], [-1.721, -2.702, 36.952]], "species": ["Si", "Si", "Si", "Si", "Si", "Si", "Si", "Si", "Si", "Si", "Ni", "Ni", "Ni", "Ni", "Ni", "Zr", "Zr", "Zr", "Zr", "Zr", "Ni", "Ni", "Ni", "Ni", "Ge", "Ge", "Ge", "Ge", "Ge", "Ge", "Ni", "Ge", "Ge", "Ge", "Ge", "Ge", "Ge", "Ge", "Ge", "Ge", "Ge", "Ge", "Ge", "Ge", "Ge", "Ge", "Ge", "Ge", "Ge", "Ge", "Ge", "Ge", "Ge", "Ge", "Ge", "Ge", "Ge", "Ge", "Ge", "Ge", "Ge", "Ge", "Ge", "Ge", "Ge", "Ge", "Ge", "Ge", "Ge", "Ge", "Ge", "Ge", "Ge", "Ge", "Ge", "Ge", "Ge", "Ge", "Ge", "Ge", "Ge", "Ge", "Ge", "Ge", "Ge", "Ge", "Ge", "Ge", "Ge", "Ge", "Ge", "Ge", "Ge", "Ge", "Ge", "Ge", "Ge", "Ge", "Ge", "Ge", "Ge", "Ge", "Ge", "Ge", "Ge", "Ge", "Ge", "Ge", "Ge", "Ge", "Ge", "Ge", "Ge", "Ge", "Ge", "Ge", "Ge", "Ge", "Ge", "Ge", "Ge", "Ge", "Ge", "Ge", "Ge", "Ni", "Ge", "Ge", "Ge", "Ge", "Ge", "Ge", "Ni", "Ni", "Ni", "Ni", "Ni", "Zr", "Zr", "Zr", "Zr", "Zr", "Ni", "Ni", "Ni", "Ni", "Ni", "Si", "Si", "Si", "Si", "Si", "Si", "Si", "Si", "Si", "Si", "Ni", "Ni", "Ni", "Ni", "Ni", "Zr", "Zr", "Zr", "Zr", "Zr", "Ni", "Ni", "Ni", "Ni", "Ni", "Si", "Si", "Si", "Si", "Si", "Si", "Si", "Si", "Si", "Si", "Ni", "Ni", "Ni", "Ni", "Ni", "Zr", "Zr", "Zr", "Zr", "Zr", "Ni", "Ni", "Ni", "Ni", "Ni"], "cartesian_positions_angstrom": [[-4.822, -4.104, -15.436], [-0.439, 2.187, -15.378], [-3.239, 7.066, -15.343], [-4.054, 1.45, -15.315], [-7.66, 0.771, -15.296], [-5.249, -1.929, -14.647], [-4.454, 3.62, -14.476], [-8.063, 2.938, -14.466], [-0.843, 4.342, -14.456], [-1.672, -1.2, -14.439], [-2.887, 5.204, -14.047], [-6.481, 4.5, -14.067], [-8.097, -6.604, -14.042], [-7.256, -1.088, -13.978], [-3.728, -0.401, -13.927], [-6.648, -3.991, -13.408], [-5.189, 7.116, -13.328], [-2.328, 2.201, -13.297], [-1.55, 7.844, -13.217], [-5.939, 1.494, -13.167], [-8.151, 3.554, -12.299], [-4.528, 4.13, -12.28], [-8.956, -1.974, -12.239], [-1.724, -0.624, -12.203], [-5.514, -1.248, -12.221], [-8.186, -5.675, -11.805], [-3.078, 5.891, -11.783], [-6.593, 5.24, -11.762], [-3.683, 0.49, -11.453], [-7.796, -0.05, -11.335], [-5.056, -3.12, -10.989], [-2.496, 3.556, -10.954], [-6.158, 2.963, -10.917], [-9.734, 2.492, -10.871], [-7.495, -3.236, -10.911], [-4.404, 7.944, -10.866], [-3.982, 0.07, -8.835], [-5.951, -3.488, -8.773], [-7.938, -0.035, -8.737], [-9.981, 3.378, -8.565], [-4.001, 7.065, -8.572], [-2.023, 3.498, -8.55], [-6.04, 3.425, -8.536], [-4.024, -2.216, -7.811], [-7.958, -2.326, -7.812], [-2.0, 1.132, -7.825], [-5.973, 1.114, -7.785], [-4.044, 4.674, -7.8], [-8.024, 4.649, -7.804], [-1.907, 8.04, -7.739], [-8.027, -2.317, -5.325], [-2.007, 8.11, -5.325], [-6.02, 1.158, -5.325], [-8.027, 4.634, -5.325], [-2.007, 1.158, -5.325], [-4.013, 4.634, -5.325], [-4.013, -2.317, -5.325], [-6.02, -1.158, -4.506], [-8.027, 2.317, -4.506], [-4.013, 2.317, -4.506], [-6.02, 5.793, -4.506], [-8.027, -4.634, -4.506], [-2.007, 5.793, -4.506], [-2.007, -1.158, -4.506], [-6.02, -1.158, -2.048], [-8.027, 2.317, -2.048], [-4.013, 2.317, -2.048], [-6.02, 5.793, -2.048], [-8.027, -4.634, -2.048], [-2.007, 5.793, -2.048], [-2.007, -1.158, -2.048], [-4.013, 0.0, -1.229], [-6.02, 3.476, -1.229], [-2.007, 3.476, -1.229], [-4.013, 6.951, -1.229], [-6.02, -3.476, -1.229], [-8.027, 0.0, -1.229], [-2.007, 10.427, -1.229], [-4.013, 0.0, 1.229], [-6.02, 3.476, 1.229], [-2.007, 3.476, 1.229], [-4.013, 6.951, 1.229], [-6.02, -3.476, 1.229], [-8.027, 0.0, 1.229], [0.0, 0.0, 1.229], [-2.007, 1.158, 2.048], [-4.013, 4.634, 2.048], [-8.027, -2.317, 2.048], [-2.007, 8.11, 2.048], [-4.013, -2.317, 2.048], [-6.02, 1.158, 2.048], [-8.027, 4.634, 2.048], [-2.007, 1.158, 4.506], [-4.013, 4.634, 4.506], [-8.027, -2.317, 4.506], [-2.007, 8.11, 4.506], [-4.013, -2.317, 4.506], [-6.02, 1.158, 4.506], [-8.027, 4.634, 4.506], [-8.027, -4.634, 5.325], [-2.007, 5.793, 5.325], [-6.02, -1.158, 5.325], [-8.027, 2.317, 5.325], [-2.007, -1.158, 5.325], [-4.013, 2.317, 5.325], [-6.02, 5.793, 5.325], [-8.117, 2.378, 7.7], [-4.033, 2.22, 7.775], [-6.003, 5.777, 7.796], [-2.049, -1.084, 7.772], [-2.007, 5.832, 7.814], [-5.968, -1.111, 7.826], [-8.044, -4.726, 7.888], [-6.042, 3.397, 8.53], [-8.005, 0.095, 8.542], [-4.025, 7.033, 8.544], [-2.076, 3.472, 8.597], [-5.997, -3.448, 8.622], [-2.061, 10.311, 8.864], [-4.01, -0.011, 8.882], [-8.191, 1.207, 10.769], [-7.89, -3.062, 10.922], [-3.854, 7.689, 10.905], [-5.979, 2.747, 10.928], [-5.225, -3.296, 10.992], [-2.146, 9.285, 10.998], [-2.55, 3.293, 11.028], [-4.13, 0.03, 11.597], [-0.535, 0.874, 11.857], [-6.943, 4.822, 11.908], [-3.294, 5.473, 11.92], [-7.758, -0.857, 12.016], [-6.21, 0.896, 12.342], [-1.782, 7.228, 12.391], [-5.367, 6.528, 12.379], [-6.946, -4.54, 12.459], [-2.613, 1.57, 12.491], [-2.014, -1.224, 13.291], [-8.462, 2.873, 13.311], [-4.79, 3.514, 13.35], [-5.603, -1.939, 13.371], [-1.216, 4.223, 13.475], [-4.275, 0.616, 14.114], [-7.035, 5.492, 14.173], [-3.446, 6.161, 14.178], [-0.623, 1.359, 14.195], [-7.885, -0.057, 14.215], [-6.299, 1.481, 14.57], [-5.47, 7.068, 14.587], [-1.901, 7.742, 14.605], [-7.056, -4.058, 14.658], [-2.697, 2.158, 14.656], [-2.291, 9.901, 15.439], [-3.882, -1.214, 15.447], [-6.704, 3.625, 15.441], [-7.494, -1.91, 15.498], [-3.11, 4.322, 15.497], [-1.527, 5.892, 15.93], [-2.317, 0.326, 15.913], [-5.14, 5.202, 15.902], [-5.92, -0.34, 15.908], [-8.734, 4.492, 15.907], [-0.945, 2.93, 16.81], [-3.754, 7.792, 16.775], [-4.577, 2.224, 16.792], [-5.34, -3.322, 16.792], [-8.174, 1.53, 16.774], [-7.601, -1.416, 17.684], [-0.376, -0.026, 17.648], [-3.188, 4.835, 17.682], [-3.993, -0.726, 17.657], [-6.79, 4.138, 17.645], [-1.613, 6.385, 18.139], [-2.425, 0.835, 18.117], [-5.218, 5.699, 18.117], [-6.027, 0.13, 18.13], [-6.821, -5.42, 18.116], [-2.032, 8.541, 18.932], [-2.842, 2.983, 18.957], [-3.623, -2.572, 18.944], [-6.434, 2.285, 18.94], [-7.241, -3.269, 18.947], [-1.263, 4.534, 19.432], [-2.055, -1.018, 19.385], [-4.873, 3.85, 19.409], [-5.662, -1.72, 19.42], [-8.473, 3.131, 19.354], [-0.706, 1.583, 20.234], [-3.494, 6.452, 20.3], [-4.305, 0.881, 20.285], [-7.079, 5.766, 20.247], [-7.911, 0.182, 20.3], [-7.351, -2.764, 21.153], [-2.12, 9.018, 21.142], [-2.92, 3.47, 21.18], [-3.73, -2.102, 21.164], [-6.512, 2.766, 21.152]]}, "structure_relaxed_in_r2scan": {"lattice_angstrom": [[-2.007, 10.427, 0.0], [-8.027, -6.951, 0.0], [-1.694, -2.709, 36.923]], "species": ["Si", "Si", "Si", "Si", "Si", "Si", "Si", "Si", "Si", "Si", "Ni", "Ni", "Ni", "Ni", "Ni", "Zr", "Zr", "Zr", "Zr", "Zr", "Ni", "Ni", "Ni", "Ni", "Ge", "Ge", "Ge", "Ge", "Ge", "Ge", "Ni", "Ge", "Ge", "Ge", "Ge", "Ge", "Ge", "Ge", "Ge", "Ge", "Ge", "Ge", "Ge", "Ge", "Ge", "Ge", "Ge", "Ge", "Ge", "Ge", "Ge", "Ge", "Ge", "Ge", "Ge", "Ge", "Ge", "Ge", "Ge", "Ge", "Ge", "Ge", "Ge", "Ge", "Ge", "Ge", "Ge", "Ge", "Ge", "Ge", "Ge", "Ge", "Ge", "Ge", "Ge", "Ge", "Ge", "Ge", "Ge", "Ge", "Ge", "Ge", "Ge", "Ge", "Ge", "Ge", "Ge", "Ge", "Ge", "Ge", "Ge", "Ge", "Ge", "Ge", "Ge", "Ge", "Ge", "Ge", "Ge", "Ge", "Ge", "Ge", "Ge", "Ge", "Ge", "Ge", "Ge", "Ge", "Ge", "Ge", "Ge", "Ge", "Ge", "Ge", "Ge", "Ge", "Ge", "Ge", "Ge", "Ge", "Ge", "Ge", "Ge", "Ge", "Ge", "Ni", "Ge", "Ge", "Ge", "Ge", "Ge", "Ge", "Ni", "Ni", "Ni", "Ni", "Ni", "Zr", "Zr", "Zr", "Zr", "Zr", "Ni", "Ni", "Ni", "Ni", "Ni", "Si", "Si", "Si", "Si", "Si", "Si", "Si", "Si", "Si", "Si", "Ni", "Ni", "Ni", "Ni", "Ni", "Zr", "Zr", "Zr", "Zr", "Zr", "Ni", "Ni", "Ni", "Ni", "Ni", "Si", "Si", "Si", "Si", "Si", "Si", "Si", "Si", "Si", "Si", "Ni", "Ni", "Ni", "Ni", "Ni", "Zr", "Zr", "Zr", "Zr", "Zr", "Ni", "Ni", "Ni", "Ni", "Ni"], "cartesian_positions_angstrom": [[-4.839, -4.096, -15.427], [-0.461, 2.204, -15.379], [-3.266, 7.076, -15.332], [-4.077, 1.456, -15.303], [-7.689, 0.78, -15.287], [-5.26, -1.92, -14.613], [-4.473, 3.638, -14.47], [-8.09, 2.957, -14.471], [-0.853, 4.367, -14.455], [-1.702, -1.174, -14.445], [-2.902, 5.222, -14.022], [-6.509, 4.521, -14.051], [-8.126, -6.575, -14.028], [-7.266, -1.065, -13.949], [-3.746, -0.373, -13.875], [-6.668, -3.999, -13.423], [-5.2, 7.128, -13.327], [-2.351, 2.216, -13.296], [-1.591, 7.872, -13.212], [-5.98, 1.513, -13.179], [-8.177, 3.587, -12.305], [-4.534, 4.136, -12.278], [-8.949, -1.962, -12.239], [-1.73, -0.614, -12.206], [-5.535, -1.254, -12.2], [-8.218, -5.657, -11.791], [-3.077, 5.862, -11.742], [-6.597, 5.248, -11.749], [-3.715, 0.503, -11.425], [-7.858, 0.009, -11.302], [-5.053, -3.114, -10.983], [-2.438, 3.514, -10.933], [-6.162, 2.946, -10.918], [-9.765, 2.491, -10.852], [-7.465, -3.219, -10.908], [-4.398, 7.931, -10.858], [-3.964, 0.06, -8.826], [-5.941, -3.49, -8.751], [-7.934, -0.038, -8.729], [-9.963, 3.371, -8.549], [-3.973, 7.042, -8.571], [-2.004, 3.476, -8.533], [-6.022, 3.416, -8.538], [-3.996, -2.231, -7.81], [-7.952, -2.338, -7.807], [-1.977, 1.116, -7.819], [-5.964, 1.101, -7.786], [-4.022, 4.654, -7.801], [-8.001, 4.639, -7.803], [-1.901, 8.036, -7.732], [-8.027, -2.317, -5.325], [-2.007, 8.11, -5.325], [-6.02, 1.158, -5.325], [-8.027, 4.634, -5.325], [-2.007, 1.158, -5.325], [-4.013, 4.634, -5.325], [-4.013, -2.317, -5.325], [-6.02, -1.158, -4.506], [-8.027, 2.317, -4.506], [-4.013, 2.317, -4.506], [-6.02, 5.793, -4.506], [-8.027, -4.634, -4.506], [-2.007, 5.793, -4.506], [-2.007, -1.158, -4.506], [-6.02, -1.158, -2.048], [-8.027, 2.317, -2.048], [-4.013, 2.317, -2.048], [-6.02, 5.793, -2.048], [-8.027, -4.634, -2.048], [-2.007, 5.793, -2.048], [-2.007, -1.158, -2.048], [-4.013, 0.0, -1.229], [-6.02, 3.476, -1.229], [-2.007, 3.476, -1.229], [-4.013, 6.951, -1.229], [-6.02, -3.476, -1.229], [-8.027, 0.0, -1.229], [-2.007, 10.427, -1.229], [-4.013, 0.0, 1.229], [-6.02, 3.476, 1.229], [-2.007, 3.476, 1.229], [-4.013, 6.951, 1.229], [-6.02, -3.476, 1.229], [-8.027, 0.0, 1.229], [0.0, 0.0, 1.229], [-2.007, 1.158, 2.048], [-4.013, 4.634, 2.048], [-8.027, -2.317, 2.048], [-2.007, 8.11, 2.048], [-4.013, -2.317, 2.048], [-6.02, 1.158, 2.048], [-8.027, 4.634, 2.048], [-2.007, 1.158, 4.506], [-4.013, 4.634, 4.506], [-8.027, -2.317, 4.506], [-2.007, 8.11, 4.506], [-4.013, -2.317, 4.506], [-6.02, 1.158, 4.506], [-8.027, 4.634, 4.506], [-8.027, -4.634, 5.325], [-2.007, 5.793, 5.325], [-6.02, -1.158, 5.325], [-8.027, 2.317, 5.325], [-2.007, -1.158, 5.325], [-4.013, 2.317, 5.325], [-6.02, 5.793, 5.325], [-8.106, 2.383, 7.692], [-4.022, 2.244, 7.787], [-5.999, 5.782, 7.799], [-2.04, -1.072, 7.777], [-2.012, 5.836, 7.82], [-5.983, -1.103, 7.828], [-8.03, -4.72, 7.887], [-6.049, 3.409, 8.535], [-8.017, 0.103, 8.535], [-4.022, 7.039, 8.545], [-2.052, 3.484, 8.62], [-5.984, -3.453, 8.586], [-2.038, 10.323, 8.838], [-4.017, -0.003, 8.871], [-8.196, 1.227, 10.754], [-7.97, -3.104, 10.946], [-3.864, 7.689, 10.91], [-5.985, 2.741, 10.931], [-5.304, -3.299, 10.978], [-2.159, 9.3, 10.98], [-2.61, 3.284, 11.051], [-4.136, 0.086, 11.552], [-0.533, 0.876, 11.873], [-6.93, 4.827, 11.905], [-3.309, 5.487, 11.925], [-7.744, -0.868, 11.979], [-6.212, 0.876, 12.344], [-1.772, 7.247, 12.374], [-5.394, 6.558, 12.388], [-6.949, -4.567, 12.466], [-2.601, 1.543, 12.506], [-1.989, -1.269, 13.314], [-8.448, 2.852, 13.315], [-4.768, 3.492, 13.344], [-5.596, -1.957, 13.382], [-1.22, 4.227, 13.488], [-4.268, 0.591, 14.086], [-7.026, 5.482, 14.161], [-3.429, 6.153, 14.167], [-0.622, 1.352, 14.199], [-7.87, -0.078, 14.183], [-6.287, 1.463, 14.571], [-5.464, 7.051, 14.596], [-1.878, 7.727, 14.596], [-7.052, -4.068, 14.648], [-2.69, 2.148, 14.663], [-2.275, 9.886, 15.432], [-3.875, -1.22, 15.446], [-6.693, 3.621, 15.426], [-7.485, -1.914, 15.489], [-3.101, 4.323, 15.494], [-1.517, 5.896, 15.924], [-2.307, 0.323, 15.905], [-5.131, 5.201, 15.896], [-5.912, -0.341, 15.902], [-8.726, 4.495, 15.898], [-0.934, 2.927, 16.807], [-3.743, 7.787, 16.769], [-4.568, 2.221, 16.792], [-5.339, -3.323, 16.788], [-8.169, 1.52, 16.775], [-7.595, -1.422, 17.674], [-0.366, -0.026, 17.636], [-3.184, 4.826, 17.673], [-3.982, -0.732, 17.647], [-6.787, 4.135, 17.626], [-1.61, 6.376, 18.127], [-2.414, 0.829, 18.102], [-5.213, 5.695, 18.105], [-6.02, 0.121, 18.116], [-6.816, -5.421, 18.1], [-2.023, 8.542, 18.919], [-2.838, 2.982, 18.95], [-3.619, -2.57, 18.934], [-6.435, 2.285, 18.924], [-7.238, -3.263, 18.947], [-1.261, 4.533, 19.422], [-2.046, -1.015, 19.364], [-4.877, 3.852, 19.396], [-5.657, -1.717, 19.411], [-8.471, 3.136, 19.336], [-0.689, 1.585, 20.229], [-3.49, 6.455, 20.274], [-4.303, 0.882, 20.265], [-7.083, 5.765, 20.228], [-7.909, 0.184, 20.276], [-7.345, -2.769, 21.149], [-2.119, 9.014, 21.122], [-2.922, 3.471, 21.164], [-3.719, -2.091, 21.142], [-6.503, 2.757, 21.134]]}}, {"contact_face": "(101)", "contact_strains_percent": [2.6, -1.9], "area_angstrom2": 97.6, "formula": "Ge108Ni37Si30Zr20", "electron_barrier_eV": 0.63, "hole_barrier_eV": 0.02, "interface_energy_J_per_m2": 1.0, "k_mesh": [4, 4, 1], "largest_force_eV_per_angstrom": 0.053, "relaxation_settled": true, "thickest_mixed_layer_angstrom": 1.1, "contact_atoms": 87, "contact_atoms_over_3.6_angstrom_from_the_semiconductors": 56, "structure_from_the_learned_potential": {"lattice_angstrom": [[-2.007, 10.427, 0.0], [-8.027, -6.951, 0.0], [-1.01, -4.986, 37.183]], "species": ["Si", "Si", "Si", "Si", "Si", "Si", "Si", "Si", "Si", "Si", "Ni", "Ni", "Ni", "Ni", "Ni", "Zr", "Zr", "Zr", "Zr", "Zr", "Ni", "Ni", "Ni", "Ni", "Ge", "Ge", "Ge", "Ge", "Ge", "Ge", "Ge", "Ge", "Ge", "Ge", "Ge", "Ge", "Ge", "Ge", "Ge", "Ge", "Ge", "Ge", "Ge", "Ge", "Ge", "Ge", "Ge", "Ge", "Ge", "Ge", "Ge", "Ge", "Ge", "Ge", "Ge", "Ge", "Ge", "Ge", "Ge", "Ge", "Ge", "Ge", "Ge", "Ge", "Ge", "Ge", "Ge", "Ge", "Ge", "Ge", "Ge", "Ge", "Ge", "Ge", "Ge", "Ge", "Ge", "Ge", "Ge", "Ge", "Ge", "Ge", "Ge", "Ge", "Ge", "Ge", "Ge", "Ge", "Ge", "Ge", "Ge", "Ge", "Ge", "Ge", "Ge", "Ge", "Ge", "Ge", "Ge", "Ge", "Ge", "Ge", "Ge", "Ge", "Ge", "Ge", "Ge", "Ge", "Ge", "Ge", "Ge", "Ge", "Ge", "Ge", "Ge", "Ge", "Ge", "Ge", "Ge", "Ge", "Ge", "Ge", "Ni", "Ge", "Ge", "Ge", "Ge", "Ge", "Ge", "Ge", "Ge", "Ge", "Ge", "Ni", "Ni", "Zr", "Zr", "Zr", "Zr", "Zr", "Ni", "Ni", "Ni", "Ni", "Ni", "Si", "Si", "Si", "Si", "Si", "Si", "Si", "Si", "Si", "Si", "Ni", "Ni", "Ni", "Ni", "Ni", "Zr", "Zr", "Zr", "Zr", "Zr", "Ni", "Ni", "Ni", "Ni", "Ni", "Si", "Si", "Si", "Si", "Si", "Si", "Si", "Si", "Si", "Si", "Ni", "Ni", "Ni", "Ni", "Ni", "Zr", "Zr", "Zr", "Zr", "Zr", "Ni", "Ni", "Ni", "Ni", "Ni"], "cartesian_positions_angstrom": [[-4.712, -2.822, -15.562], [-3.528, 0.64, -15.524], [-2.33, 4.13, -15.528], [-7.952, 4.105, -15.501], [-9.133, 0.628, -15.496], [-6.782, -2.064, -14.75], [-3.173, 8.278, -14.637], [-5.591, 1.357, -14.626], [-4.372, 4.858, -14.621], [-8.027, -5.623, -14.555], [-8.521, -3.444, -14.367], [-6.114, 3.499, -14.25], [-1.754, -0.017, -14.245], [-4.961, 6.982, -14.217], [-7.353, 0.05, -14.159], [-5.734, -4.355, -13.517], [-4.528, -0.965, -13.451], [-3.289, 2.528, -13.438], [-8.909, 2.443, -13.391], [-2.031, 5.94, -13.342], [-7.402, -1.955, -12.601], [-3.652, 8.516, -12.434], [-6.124, 1.53, -12.378], [-4.838, 4.971, -12.361], [-6.889, 3.816, -12.074], [-8.676, -3.831, -12.134], [-2.274, 0.372, -11.985], [-5.617, 7.172, -11.968], [-7.931, 0.138, -11.67], [-6.941, -5.485, -11.196], [-5.799, -2.469, -11.089], [-2.74, 4.157, -11.068], [-4.651, 0.278, -11.001], [-3.42, 6.692, -10.93], [-2.26, 9.804, -10.946], [-4.996, 2.971, -10.79], [-8.045, 4.629, -7.908], [-8.025, 0.037, -8.915], [-6.015, -3.406, -8.745], [-2.033, 3.572, -8.676], [-5.947, 3.416, -8.546], [-4.092, 0.047, -8.597], [-2.081, 10.298, -8.55], [-3.962, 6.927, -8.536], [-8.014, -2.227, -7.864], [-2.04, 1.201, -7.84], [-4.007, -2.302, -7.816], [-6.116, 1.116, -7.749], [-1.937, 8.017, -7.736], [-4.01, 4.632, -7.706], [-8.027, -2.317, -5.325], [-2.007, 8.11, -5.325], [-6.02, 1.158, -5.325], [-8.027, 4.634, -5.325], [-2.007, 1.158, -5.325], [-4.013, 4.634, -5.325], [-4.013, -2.317, -5.325], [-6.02, -1.158, -4.506], [-8.027, 2.317, -4.506], [-4.013, 2.317, -4.506], [-6.02, 5.793, -4.506], [-8.027, -4.634, -4.506], [-2.007, 5.793, -4.506], [-2.007, -1.158, -4.506], [-6.02, -1.158, -2.048], [-8.027, 2.317, -2.048], [-4.013, 2.317, -2.048], [-6.02, 5.793, -2.048], [-8.027, -4.634, -2.048], [-2.007, 5.793, -2.048], [-2.007, -1.158, -2.048], [-4.013, 0.0, -1.229], [-6.02, 3.476, -1.229], [-2.007, 3.476, -1.229], [-4.013, 6.951, -1.229], [-6.02, -3.476, -1.229], [-8.027, 0.0, -1.229], [-2.007, 10.427, -1.229], [-4.013, 0.0, 1.229], [-6.02, 3.476, 1.229], [-2.007, 3.476, 1.229], [-4.013, 6.951, 1.229], [-6.02, -3.476, 1.229], [-8.027, 0.0, 1.229], [0.0, 0.0, 1.229], [-2.007, 1.158, 2.048], [-4.013, 4.634, 2.048], [-8.027, -2.317, 2.048], [-2.007, 8.11, 2.048], [-4.013, -2.317, 2.048], [-6.02, 1.158, 2.048], [-8.027, 4.634, 2.048], [-2.007, 1.158, 4.506], [-4.013, 4.634, 4.506], [-8.027, -2.317, 4.506], [-2.007, 8.11, 4.506], [-4.013, -2.317, 4.506], [-6.02, 1.158, 4.506], [-8.027, 4.634, 4.506], [-8.027, -4.634, 5.325], [-2.007, 5.793, 5.325], [-6.02, -1.158, 5.325], [-8.027, 2.317, 5.325], [-2.007, -1.158, 5.325], [-4.013, 2.317, 5.325], [-6.02, 5.793, 5.325], [-8.11, -4.638, 7.729], [-6.054, -1.179, 7.749], [-1.985, -1.176, 7.742], [-5.932, 5.77, 7.776], [-2.008, 5.784, 7.85], [-3.988, 2.349, 7.823], [-8.075, 2.399, 7.916], [-6.01, -3.558, 8.355], [-4.02, -0.045, 8.446], [-8.001, 0.022, 8.656], [-3.993, 6.988, 8.717], [-0.152, 0.087, 8.758], [-5.986, 3.507, 8.744], [-1.98, 3.489, 8.786], [-6.24, -3.736, 10.717], [-3.73, -0.285, 10.834], [-2.29, 2.903, 11.022], [-1.281, 0.698, 11.047], [-7.57, -0.142, 11.089], [-3.896, 7.095, 11.229], [-5.776, 3.794, 11.24], [-8.391, -2.816, 11.409], [-8.111, 4.601, 11.957], [-1.658, 8.029, 11.987], [-4.244, 1.897, 12.012], [-4.833, -2.278, 12.019], [-3.327, 4.763, 12.015], [-5.613, -0.058, 12.436], [-9.861, 3.298, 12.604], [-2.478, -1.156, 13.333], [-5.739, 5.83, 13.377], [-7.051, 2.323, 13.408], [-1.435, 2.37, 13.492], [-8.252, -1.086, 13.573], [-6.564, -5.59, 14.24], [-4.192, 1.33, 14.245], [-5.349, -2.075, 14.248], [-1.727, 8.332, 14.289], [-3.01, 4.85, 14.319], [-7.095, -3.443, 14.552], [-3.482, 6.991, 14.6], [-4.722, 3.472, 14.597], [-5.947, 0.033, 14.712], [-0.306, 0.038, 14.763], [-6.77, 4.221, 15.503], [-2.4, 0.727, 15.516], [-3.552, -2.729, 15.512], [-1.172, 4.215, 15.543], [-7.987, 0.767, 15.584], [-4.143, -0.601, 15.973], [-5.344, -4.055, 15.928], [-2.968, 2.882, 15.963], [-8.536, 2.906, 16.0], [-1.757, 6.374, 15.986], [-3.299, 8.835, 16.862], [-4.498, 5.375, 16.847], [-8.105, -5.033, 16.845], [-5.696, 1.911, 16.862], [-6.905, -1.589, 16.861], [-2.866, 0.916, 17.716], [-4.063, -2.56, 17.712], [-1.656, 4.384, 17.738], [-7.265, 4.401, 17.711], [-8.492, 0.915, 17.756], [-4.626, -0.421, 18.186], [-5.824, -3.89, 18.163], [-3.42, 3.054, 18.189], [-9.035, 3.068, 18.197], [-2.224, 6.516, 18.2], [-6.697, 0.291, 19.01], [-7.896, -3.179, 19.014], [-5.487, 3.784, 19.005], [-1.08, 0.302, 18.988], [-4.295, 7.244, 19.014], [-2.844, -1.041, 19.46], [-6.057, 5.922, 19.462], [-1.638, 2.438, 19.477], [-7.239, 2.438, 19.45], [-8.459, -1.044, 19.484], [-2.012, 8.389, 20.324], [-3.213, 4.92, 20.356], [-6.81, -5.472, 20.313], [-4.418, 1.455, 20.352], [-5.616, -2.018, 20.35], [-1.566, 0.48, 21.189], [-4.756, 7.402, 21.236], [-8.37, -3.024, 21.235], [-5.954, 3.937, 21.212], [-7.171, 0.458, 21.223]]}, "structure_relaxed_in_r2scan": {"lattice_angstrom": [[-2.007, 10.427, 0.0], [-8.027, -6.951, 0.0], [-0.995, -4.973, 37.169]], "species": ["Si", "Si", "Si", "Si", "Si", "Si", "Si", "Si", "Si", "Si", "Ni", "Ni", "Ni", "Ni", "Ni", "Zr", "Zr", "Zr", "Zr", "Zr", "Ni", "Ni", "Ni", "Ni", "Ge", "Ge", "Ge", "Ge", "Ge", "Ge", "Ge", "Ge", "Ge", "Ge", "Ge", "Ge", "Ge", "Ge", "Ge", "Ge", "Ge", "Ge", "Ge", "Ge", "Ge", "Ge", "Ge", "Ge", "Ge", "Ge", "Ge", "Ge", "Ge", "Ge", "Ge", "Ge", "Ge", "Ge", "Ge", "Ge", "Ge", "Ge", "Ge", "Ge", "Ge", "Ge", "Ge", "Ge", "Ge", "Ge", "Ge", "Ge", "Ge", "Ge", "Ge", "Ge", "Ge", "Ge", "Ge", "Ge", "Ge", "Ge", "Ge", "Ge", "Ge", "Ge", "Ge", "Ge", "Ge", "Ge", "Ge", "Ge", "Ge", "Ge", "Ge", "Ge", "Ge", "Ge", "Ge", "Ge", "Ge", "Ge", "Ge", "Ge", "Ge", "Ge", "Ge", "Ge", "Ge", "Ge", "Ge", "Ge", "Ge", "Ge", "Ge", "Ge", "Ge", "Ge", "Ge", "Ge", "Ge", "Ge", "Ni", "Ge", "Ge", "Ge", "Ge", "Ge", "Ge", "Ge", "Ge", "Ge", "Ge", "Ni", "Ni", "Zr", "Zr", "Zr", "Zr", "Zr", "Ni", "Ni", "Ni", "Ni", "Ni", "Si", "Si", "Si", "Si", "Si", "Si", "Si", "Si", "Si", "Si", "Ni", "Ni", "Ni", "Ni", "Ni", "Zr", "Zr", "Zr", "Zr", "Zr", "Ni", "Ni", "Ni", "Ni", "Ni", "Si", "Si", "Si", "Si", "Si", "Si", "Si", "Si", "Si", "Si", "Ni", "Ni", "Ni", "Ni", "Ni", "Zr", "Zr", "Zr", "Zr", "Zr", "Ni", "Ni", "Ni", "Ni", "Ni"], "cartesian_positions_angstrom": [[-4.739, -2.839, -15.553], [-3.548, 0.636, -15.509], [-2.352, 4.12, -15.512], [-7.975, 4.1, -15.511], [-9.152, 0.632, -15.482], [-6.814, -2.063, -14.733], [-3.207, 8.264, -14.63], [-5.622, 1.347, -14.611], [-4.413, 4.834, -14.605], [-8.062, -5.617, -14.577], [-8.549, -3.439, -14.354], [-6.163, 3.486, -14.233], [-1.788, -0.026, -14.231], [-5.005, 6.966, -14.211], [-7.403, 0.055, -14.111], [-5.768, -4.379, -13.529], [-4.536, -0.989, -13.435], [-3.322, 2.517, -13.405], [-8.95, 2.495, -13.409], [-2.065, 5.9, -13.339], [-7.424, -1.946, -12.589], [-3.674, 8.487, -12.442], [-6.143, 1.518, -12.367], [-4.821, 4.942, -12.347], [-6.894, 3.802, -12.053], [-8.678, -3.819, -12.119], [-2.278, 0.351, -11.972], [-5.606, 7.14, -11.951], [-7.921, 0.123, -11.609], [-6.977, -5.502, -11.187], [-5.815, -2.525, -11.089], [-2.754, 4.121, -11.044], [-4.666, 0.239, -10.986], [-3.377, 6.673, -10.925], [-2.265, 9.772, -10.942], [-5.01, 2.941, -10.757], [-8.029, 4.639, -7.902], [-8.018, 0.052, -8.893], [-6.014, -3.401, -8.723], [-2.028, 3.581, -8.663], [-5.93, 3.436, -8.518], [-4.08, 0.056, -8.586], [-2.063, 10.34, -8.559], [-3.946, 6.943, -8.542], [-8.012, -2.222, -7.865], [-2.031, 1.215, -7.848], [-3.996, -2.303, -7.824], [-6.096, 1.132, -7.744], [-1.93, 8.052, -7.737], [-3.993, 4.652, -7.698], [-8.027, -2.317, -5.325], [-2.007, 8.11, -5.325], [-6.02, 1.158, -5.325], [-8.027, 4.634, -5.325], [-2.007, 1.158, -5.325], [-4.013, 4.634, -5.325], [-4.013, -2.317, -5.325], [-6.02, -1.158, -4.506], [-8.027, 2.317, -4.506], [-4.013, 2.317, -4.506], [-6.02, 5.793, -4.506], [-8.027, -4.634, -4.506], [-2.007, 5.793, -4.506], [-2.007, -1.158, -4.506], [-6.02, -1.158, -2.048], [-8.027, 2.317, -2.048], [-4.013, 2.317, -2.048], [-6.02, 5.793, -2.048], [-8.027, -4.634, -2.048], [-2.007, 5.793, -2.048], [-2.007, -1.158, -2.048], [-4.013, 0.0, -1.229], [-6.02, 3.476, -1.229], [-2.007, 3.476, -1.229], [-4.013, 6.951, -1.229], [-6.02, -3.476, -1.229], [-8.027, 0.0, -1.229], [-2.007, 10.427, -1.229], [-4.013, 0.0, 1.229], [-6.02, 3.476, 1.229], [-2.007, 3.476, 1.229], [-4.013, 6.951, 1.229], [-6.02, -3.476, 1.229], [-8.027, 0.0, 1.229], [0.0, 0.0, 1.229], [-2.007, 1.158, 2.048], [-4.013, 4.634, 2.048], [-8.027, -2.317, 2.048], [-2.007, 8.11, 2.048], [-4.013, -2.317, 2.048], [-6.02, 1.158, 2.048], [-8.027, 4.634, 2.048], [-2.007, 1.158, 4.506], [-4.013, 4.634, 4.506], [-8.027, -2.317, 4.506], [-2.007, 8.11, 4.506], [-4.013, -2.317, 4.506], [-6.02, 1.158, 4.506], [-8.027, 4.634, 4.506], [-8.027, -4.634, 5.325], [-2.007, 5.793, 5.325], [-6.02, -1.158, 5.325], [-8.027, 2.317, 5.325], [-2.007, -1.158, 5.325], [-4.013, 2.317, 5.325], [-6.02, 5.793, 5.325], [-8.094, -4.634, 7.734], [-6.06, -1.171, 7.745], [-1.994, -1.176, 7.737], [-5.93, 5.775, 7.772], [-2.019, 5.797, 7.842], [-3.984, 2.348, 7.825], [-8.077, 2.399, 7.934], [-5.996, -3.547, 8.351], [-4.021, -0.046, 8.427], [-8.012, 0.018, 8.646], [-4.003, 6.996, 8.712], [-0.166, 0.086, 8.76], [-5.979, 3.51, 8.732], [-1.96, 3.507, 8.752], [-6.235, -3.733, 10.714], [-3.737, -0.278, 10.805], [-2.334, 2.911, 10.972], [-1.302, 0.693, 11.04], [-7.602, -0.218, 11.074], [-3.869, 7.107, 11.225], [-5.696, 3.761, 11.223], [-8.406, -2.829, 11.391], [-8.066, 4.614, 11.972], [-1.656, 8.061, 11.968], [-4.208, 1.859, 12.03], [-4.823, -2.267, 12.02], [-3.323, 4.789, 11.984], [-5.636, -0.066, 12.412], [-9.829, 3.319, 12.594], [-2.467, -1.183, 13.305], [-5.716, 5.813, 13.398], [-7.052, 2.342, 13.406], [-1.393, 2.363, 13.5], [-8.263, -1.098, 13.592], [-6.552, -5.591, 14.245], [-4.187, 1.322, 14.246], [-5.336, -2.089, 14.258], [-1.725, 8.332, 14.273], [-2.996, 4.829, 14.288], [-7.097, -3.444, 14.559], [-3.47, 6.98, 14.62], [-4.718, 3.464, 14.634], [-5.943, 0.019, 14.688], [-0.291, 0.04, 14.746], [-6.768, 4.225, 15.518], [-2.387, 0.727, 15.502], [-3.543, -2.724, 15.52], [-1.176, 4.201, 15.551], [-7.986, 0.767, 15.576], [-4.139, -0.595, 15.972], [-5.344, -4.053, 15.928], [-2.963, 2.872, 15.983], [-8.542, 2.907, 15.997], [-1.747, 6.365, 15.989], [-3.293, 8.835, 16.856], [-4.49, 5.374, 16.831], [-8.104, -5.04, 16.846], [-5.698, 1.902, 16.856], [-6.9, -1.578, 16.847], [-2.866, 0.913, 17.7], [-4.066, -2.555, 17.702], [-1.659, 4.384, 17.734], [-7.274, 4.405, 17.709], [-8.492, 0.924, 17.749], [-4.626, -0.42, 18.181], [-5.826, -3.885, 18.156], [-3.425, 3.051, 18.186], [-9.038, 3.068, 18.19], [-2.228, 6.524, 18.191], [-6.703, 0.298, 19.014], [-7.908, -3.17, 19.014], [-5.5, 3.793, 18.999], [-1.096, 0.306, 18.991], [-4.308, 7.256, 19.01], [-2.862, -1.026, 19.467], [-6.075, 5.933, 19.468], [-1.653, 2.442, 19.475], [-7.252, 2.448, 19.448], [-8.471, -1.034, 19.47], [-2.032, 8.4, 20.341], [-3.231, 4.929, 20.357], [-6.827, -5.471, 20.318], [-4.428, 1.459, 20.361], [-5.63, -2.016, 20.354], [-1.569, 0.499, 21.182], [-4.772, 7.413, 21.222], [-8.369, -3.021, 21.223], [-5.969, 3.939, 21.199], [-7.174, 0.455, 21.219]]}}, {"contact_face": "(101)", "contact_strains_percent": [-0.6, -3.6], "area_angstrom2": 111.6, "formula": "Ge122Ni42Si36Zr24", "electron_barrier_eV": 0.6, "hole_barrier_eV": 0.05, "interface_energy_J_per_m2": 0.97, "rough_electron_barriers_at_the_semiconductors_upper_and_lower_faces_from_the_field_in_its_middle_eV": [0.71, 0.5], "k_mesh": [4, 4, 1], "largest_force_eV_per_angstrom": 0.1, "relaxation_settled": true, "thickest_mixed_layer_angstrom": 0.7, "contact_atoms": 102, "contact_atoms_over_3.6_angstrom_from_the_semiconductors": 65, "structure_from_the_learned_potential": {"lattice_angstrom": [[-2.007, 10.427, 0.0], [-10.033, -3.476, 0.0], [2.552, -4.563, 37.193]], "species": ["Ni", "Ni", "Ni", "Ni", "Ni", "Ni", "Si", "Si", "Si", "Si", "Si", "Si", "Si", "Si", "Si", "Si", "Si", "Si", "Ni", "Ni", "Ni", "Ni", "Ni", "Ni", "Zr", "Zr", "Zr", "Zr", "Zr", "Zr", "Ge", "Ge", "Ge", "Ge", "Ge", "Ge", "Ge", "Ge", "Ge", "Ge", "Ge", "Ge", "Ge", "Ge", "Ge", "Ge", "Ge", "Ge", "Ge", "Ge", "Ge", "Ge", "Ge", "Ge", "Ge", "Ge", "Ge", "Ge", "Ge", "Ge", "Ge", "Ge", "Ge", "Ge", "Ge", "Ge", "Ge", "Ge", "Ge", "Ge", "Ge", "Ge", "Ge", "Ge", "Ge", "Ge", "Ge", "Ge", "Ge", "Ge", "Ge", "Ge", "Ge", "Ge", "Ge", "Ge", "Ge", "Ge", "Ge", "Ge", "Ge", "Ge", "Ge", "Ge", "Ge", "Ge", "Ge", "Ge", "Ge", "Ge", "Ge", "Ge", "Ge", "Ge", "Ge", "Ge", "Ge", "Ge", "Ge", "Ge", "Ge", "Ge", "Ge", "Ge", "Ge", "Ge", "Ge", "Ge", "Ge", "Ge", "Ge", "Ge", "Ge", "Ge", "Ge", "Ge", "Ge", "Ge", "Ge", "Ge", "Ge", "Ge", "Ge", "Ge", "Ge", "Ge", "Ge", "Ge", "Ge", "Ge", "Ge", "Ge", "Ge", "Ge", "Ge", "Ge", "Ni", "Ge", "Ge", "Ge", "Ge", "Ge", "Ge", "Ni", "Ni", "Ni", "Ni", "Ni", "Zr", "Zr", "Zr", "Zr", "Zr", "Zr", "Ni", "Ni", "Ni", "Ni", "Ni", "Ni", "Si", "Si", "Si", "Si", "Si", "Si", "Si", "Si", "Si", "Si", "Si", "Si", "Ni", "Ni", "Ni", "Ni", "Ni", "Ni", "Zr", "Zr", "Zr", "Zr", "Zr", "Zr", "Ni", "Ni", "Ni", "Ni", "Ni", "Ni", "Si", "Si", "Si", "Si", "Si", "Si", "Si", "Si", "Si", "Si", "Si", "Si", "Ni", "Ni", "Ni", "Ni", "Ni", "Ni", "Zr", "Zr", "Zr", "Zr", "Zr", "Zr"], "cartesian_positions_angstrom": [[-3.118, 8.971, -16.026], [-4.807, -0.899, -16.015], [-9.479, 4.933, -16.001], [-8.487, -0.281, -15.983], [-5.794, 4.323, -15.947], [-2.119, 3.762, -15.937], [-2.748, -0.004, -15.608], [-11.136, 6.392, -15.605], [-6.461, 0.585, -15.575], [-7.436, 5.805, -15.575], [-10.149, 1.159, -15.524], [-3.765, 5.183, -15.491], [-3.414, 7.269, -14.576], [-9.783, 3.225, -14.555], [-8.761, -1.991, -14.552], [-2.398, 2.028, -14.526], [-7.11, 7.842, -14.499], [-6.107, 2.621, -14.465], [-5.089, 8.629, -14.33], [-7.761, 4.02, -14.284], [-11.439, 4.614, -14.287], [-6.753, -1.184, -14.222], [-10.422, -0.613, -14.197], [-4.074, 3.4, -14.188], [-4.538, 0.522, -13.578], [-9.283, 6.369, -13.501], [-0.832, -0.002, -13.48], [-8.28, 1.155, -13.445], [-5.554, 5.802, -13.411], [-1.876, 5.348, -13.253], [-4.62, 8.672, -12.087], [-7.982, 4.297, -12.031], [-1.796, 8.107, -12.013], [-4.079, 2.826, -11.937], [-10.272, -0.974, -11.927], [-6.428, -0.954, -11.93], [-9.834, 2.768, -11.248], [-3.896, 6.368, -11.168], [-11.239, 6.977, -11.131], [-4.107, 0.022, -11.016], [-8.588, 7.067, -11.008], [-2.071, 3.812, -10.926], [-5.78, 4.255, -10.908], [-8.354, 0.279, -10.88], [-10.002, 3.362, -8.762], [-3.953, 6.899, -8.721], [-11.953, 6.921, -8.724], [-8.076, 6.958, -8.621], [-4.037, -0.001, -8.599], [-6.004, 3.606, -8.569], [-2.019, 3.479, -8.536], [-8.066, 0.022, -8.505], [-1.946, 8.071, -7.871], [-5.995, 8.065, -7.851], [-1.964, 1.116, -7.84], [-8.083, 4.626, -7.805], [-6.029, 1.228, -7.811], [-8.037, -2.312, -7.746], [-10.06, 1.16, -7.72], [-3.988, 4.667, -7.716], [-8.027, -2.317, -5.325], [-10.033, 1.158, -5.325], [-6.02, 8.11, -5.325], [-6.02, 1.158, -5.325], [-8.027, 4.634, -5.325], [-2.007, 8.11, -5.325], [-2.007, 1.158, -5.325], [-4.013, 4.634, -5.325], [-6.02, -1.158, -4.506], [-8.027, 2.317, -4.506], [-4.013, 9.268, -4.506], [-4.013, 2.317, -4.506], [-6.02, 5.793, -4.506], [-10.033, 5.793, -4.506], [-10.033, -1.158, -4.506], [-2.007, 5.793, -4.506], [-6.02, -1.158, -2.048], [-8.027, 2.317, -2.048], [-4.013, 9.268, -2.048], [-4.013, 2.317, -2.048], [-6.02, 5.793, -2.048], [-10.033, 5.793, -2.048], [-10.033, -1.158, -2.048], [-2.007, 5.793, -2.048], [-4.013, 0.0, -1.229], [-6.02, 3.476, -1.229], [-2.007, 10.427, -1.229], [-2.007, 3.476, -1.229], [-4.013, 6.951, -1.229], [-8.027, 6.951, -1.229], [-8.027, 0.0, -1.229], [-10.033, 3.476, -1.229], [-4.013, 0.0, 1.229], [-6.02, 3.476, 1.229], [-2.007, 10.427, 1.229], [-2.007, 3.476, 1.229], [-4.013, 6.951, 1.229], [-8.027, 6.951, 1.229], [-8.027, 0.0, 1.229], [-10.033, 3.476, 1.229], [-2.007, 1.158, 2.048], [-4.013, 4.634, 2.048], [-8.027, -2.317, 2.048], [-10.033, 1.158, 2.048], [-2.007, 8.11, 2.048], [-6.02, 8.11, 2.048], [-6.02, 1.158, 2.048], [-8.027, 4.634, 2.048], [-2.007, 1.158, 4.506], [-4.013, 4.634, 4.506], [-8.027, -2.317, 4.506], [-10.033, 1.158, 4.506], [-2.007, 8.11, 4.506], [-6.02, 8.11, 4.506], [-6.02, 1.158, 4.506], [-8.027, 4.634, 4.506], [-10.033, -1.158, 5.325], [-2.007, 5.793, 5.325], [-6.02, -1.158, 5.325], [-8.027, 2.317, 5.325], [-10.033, 5.793, 5.325], [-4.013, 9.268, 5.325], [-4.013, 2.317, 5.325], [-6.02, 5.793, 5.325], [-5.944, 5.879, 7.744], [-4.054, 2.332, 7.777], [-10.058, 5.696, 7.755], [-2.03, 5.845, 7.792], [-3.95, 9.243, 7.808], [-8.06, 2.331, 7.814], [-6.076, -1.222, 7.826], [-9.966, -1.112, 7.841], [-4.018, -0.044, 8.465], [-6.048, 3.58, 8.519], [-2.048, 3.516, 8.529], [-8.052, 6.816, 8.576], [-11.972, 6.953, 8.643], [-10.061, 3.43, 8.78], [-7.971, 0.075, 8.83], [-3.982, 6.987, 8.822], [-9.58, 0.62, 10.813], [-5.984, 4.405, 10.835], [-4.133, -0.3, 10.854], [-2.448, 3.979, 10.895], [-8.304, 6.014, 10.92], [-11.488, 6.474, 11.012], [-7.083, -0.067, 11.145], [-10.123, 3.246, 11.398], [-3.903, 7.281, 11.44], [-6.599, 2.159, 11.723], [-2.84, 1.683, 11.768], [-7.933, 8.358, 11.908], [-8.722, -1.688, 11.904], [-8.047, 4.051, 12.196], [-1.861, 8.049, 12.26], [-4.461, 3.347, 12.268], [-0.805, 2.811, 12.339], [-5.6, 8.509, 12.379], [-2.295, 5.351, 13.253], [-5.974, 5.891, 13.253], [-1.275, -0.01, 13.309], [-9.683, 6.39, 13.32], [-4.992, 0.574, 13.345], [-8.677, 1.241, 13.354], [-10.098, 3.596, 13.847], [-3.779, 7.64, 13.941], [-6.429, 3.004, 13.996], [-2.774, 2.424, 14.032], [-9.192, -1.606, 14.155], [-7.445, 8.232, 14.165], [-7.146, -0.827, 14.422], [-8.095, 4.391, 14.456], [-4.423, 3.848, 14.472], [-1.747, 8.417, 14.494], [-0.797, 3.302, 14.542], [-5.41, 9.036, 14.552], [-10.452, 1.934, 15.392], [-4.092, 5.925, 15.39], [-6.765, 1.259, 15.421], [-3.066, 0.696, 15.435], [-7.77, 6.449, 15.434], [-11.454, 7.026, 15.442], [-7.418, -2.531, 15.868], [-8.412, 2.693, 15.862], [-1.055, 1.525, 15.89], [-2.097, 6.751, 15.898], [-4.739, 2.104, 15.852], [-5.752, 7.304, 15.904], [-9.898, 5.064, 16.746], [-8.906, -0.121, 16.752], [-3.544, 9.13, 16.769], [-2.548, 3.931, 16.732], [-5.215, -0.713, 16.768], [-6.211, 4.489, 16.726], [-7.705, 6.905, 17.633], [-6.69, 1.698, 17.62], [-9.362, -2.952, 17.637], [-10.375, 2.291, 17.608], [-3.001, 1.111, 17.633], [-4.033, 6.338, 17.614], [-7.354, -2.123, 18.094], [-8.349, 3.095, 18.078], [-0.988, 1.92, 18.107], [-2.007, 7.158, 18.104], [-4.669, 2.502, 18.073], [-5.686, 7.734, 18.113], [-6.995, -0.046, 18.97], [-8.002, 5.167, 18.98], [-10.676, 0.534, 18.948], [-11.68, 5.751, 19.011], [-4.322, 4.58, 18.952], [-3.31, -0.622, 19.004], [-9.661, 6.562, 19.464], [-8.659, 1.343, 19.414], [-1.297, 0.187, 19.49], [-2.309, 5.392, 19.411], [-4.975, 0.765, 19.435], [-5.98, 5.971, 19.437], [-10.126, 3.774, 20.285], [-9.132, -1.453, 20.312], [-3.78, 7.818, 20.318], [-2.766, 2.597, 20.296], [-7.468, 8.406, 20.312], [-6.445, 3.193, 20.291]]}, "structure_relaxed_in_r2scan": {"lattice_angstrom": [[-2.007, 10.427, 0.0], [-10.033, -3.476, 0.0], [2.578, -4.566, 37.208]], "species": ["Ni", "Ni", "Ni", "Ni", "Ni", "Ni", "Si", "Si", "Si", "Si", "Si", "Si", "Si", "Si", "Si", "Si", "Si", "Si", "Ni", "Ni", "Ni", "Ni", "Ni", "Ni", "Zr", "Zr", "Zr", "Zr", "Zr", "Zr", "Ge", "Ge", "Ge", "Ge", "Ge", "Ge", "Ge", "Ge", "Ge", "Ge", "Ge", "Ge", "Ge", "Ge", "Ge", "Ge", "Ge", "Ge", "Ge", "Ge", "Ge", "Ge", "Ge", "Ge", "Ge", "Ge", "Ge", "Ge", "Ge", "Ge", "Ge", "Ge", "Ge", "Ge", "Ge", "Ge", "Ge", "Ge", "Ge", "Ge", "Ge", "Ge", "Ge", "Ge", "Ge", "Ge", "Ge", "Ge", "Ge", "Ge", "Ge", "Ge", "Ge", "Ge", "Ge", "Ge", "Ge", "Ge", "Ge", "Ge", "Ge", "Ge", "Ge", "Ge", "Ge", "Ge", "Ge", "Ge", "Ge", "Ge", "Ge", "Ge", "Ge", "Ge", "Ge", "Ge", "Ge", "Ge", "Ge", "Ge", "Ge", "Ge", "Ge", "Ge", "Ge", "Ge", "Ge", "Ge", "Ge", "Ge", "Ge", "Ge", "Ge", "Ge", "Ge", "Ge", "Ge", "Ge", "Ge", "Ge", "Ge", "Ge", "Ge", "Ge", "Ge", "Ge", "Ge", "Ge", "Ge", "Ge", "Ge", "Ge", "Ge", "Ge", "Ge", "Ge", "Ni", "Ge", "Ge", "Ge", "Ge", "Ge", "Ge", "Ni", "Ni", "Ni", "Ni", "Ni", "Zr", "Zr", "Zr", "Zr", "Zr", "Zr", "Ni", "Ni", "Ni", "Ni", "Ni", "Ni", "Si", "Si", "Si", "Si", "Si", "Si", "Si", "Si", "Si", "Si", "Si", "Si", "Ni", "Ni", "Ni", "Ni", "Ni", "Ni", "Zr", "Zr", "Zr", "Zr", "Zr", "Zr", "Ni", "Ni", "Ni", "Ni", "Ni", "Ni", "Si", "Si", "Si", "Si", "Si", "Si", "Si", "Si", "Si", "Si", "Si", "Si", "Ni", "Ni", "Ni", "Ni", "Ni", "Ni", "Zr", "Zr", "Zr", "Zr", "Zr", "Zr"], "cartesian_positions_angstrom": [[-3.128, 8.971, -16.038], [-4.823, -0.906, -16.028], [-9.489, 4.927, -16.01], [-8.498, -0.284, -16.001], [-5.814, 4.33, -15.961], [-2.121, 3.772, -15.961], [-2.766, -0.024, -15.618], [-11.149, 6.373, -15.601], [-6.474, 0.567, -15.58], [-7.462, 5.79, -15.578], [-10.155, 1.159, -15.522], [-3.782, 5.166, -15.506], [-3.434, 7.258, -14.613], [-9.792, 3.237, -14.553], [-8.788, -1.988, -14.574], [-2.412, 2.02, -14.583], [-7.134, 7.836, -14.521], [-6.115, 2.607, -14.512], [-5.109, 8.619, -14.323], [-7.76, 4.012, -14.265], [-11.467, 4.607, -14.268], [-6.778, -1.189, -14.21], [-10.448, -0.595, -14.182], [-4.078, 3.405, -14.186], [-4.542, 0.504, -13.585], [-9.33, 6.379, -13.493], [-0.859, 0.008, -13.491], [-8.291, 1.135, -13.452], [-5.558, 5.79, -13.429], [-1.886, 5.346, -13.27], [-4.662, 8.628, -12.088], [-7.972, 4.323, -12.018], [-1.754, 8.12, -11.994], [-4.089, 2.827, -11.939], [-10.269, -0.964, -11.92], [-6.424, -0.956, -11.929], [-9.805, 2.755, -11.223], [-3.895, 6.336, -11.148], [-11.24, 6.999, -11.121], [-4.104, 0.017, -11.014], [-8.578, 7.101, -10.997], [-2.081, 3.804, -10.913], [-5.78, 4.254, -10.893], [-8.344, 0.278, -10.869], [-9.993, 3.362, -8.748], [-3.953, 6.895, -8.703], [-11.945, 6.925, -8.707], [-8.059, 6.95, -8.605], [-4.024, -0.004, -8.584], [-6.002, 3.588, -8.554], [-2.016, 3.48, -8.523], [-8.057, 0.009, -8.494], [-1.942, 8.067, -7.872], [-5.988, 8.066, -7.845], [-1.956, 1.123, -7.839], [-8.075, 4.619, -7.799], [-6.021, 1.21, -7.809], [-8.022, -2.32, -7.742], [-10.051, 1.154, -7.716], [-3.987, 4.655, -7.712], [-8.027, -2.317, -5.325], [-10.033, 1.158, -5.325], [-6.02, 8.11, -5.325], [-6.02, 1.158, -5.325], [-8.027, 4.634, -5.325], [-2.007, 8.11, -5.325], [-2.007, 1.158, -5.325], [-4.013, 4.634, -5.325], [-6.02, -1.158, -4.506], [-8.027, 2.317, -4.506], [-4.013, 9.268, -4.506], [-4.013, 2.317, -4.506], [-6.02, 5.793, -4.506], [-10.033, 5.793, -4.506], [-10.033, -1.158, -4.506], [-2.007, 5.793, -4.506], [-6.02, -1.158, -2.048], [-8.027, 2.317, -2.048], [-4.013, 9.268, -2.048], [-4.013, 2.317, -2.048], [-6.02, 5.793, -2.048], [-10.033, 5.793, -2.048], [-10.033, -1.158, -2.048], [-2.007, 5.793, -2.048], [-4.013, 0.0, -1.229], [-6.02, 3.476, -1.229], [-2.007, 10.427, -1.229], [-2.007, 3.476, -1.229], [-4.013, 6.951, -1.229], [-8.027, 6.951, -1.229], [-8.027, 0.0, -1.229], [-10.033, 3.476, -1.229], [-4.013, 0.0, 1.229], [-6.02, 3.476, 1.229], [-2.007, 10.427, 1.229], [-2.007, 3.476, 1.229], [-4.013, 6.951, 1.229], [-8.027, 6.951, 1.229], [-8.027, 0.0, 1.229], [-10.033, 3.476, 1.229], [-2.007, 1.158, 2.048], [-4.013, 4.634, 2.048], [-8.027, -2.317, 2.048], [-10.033, 1.158, 2.048], [-2.007, 8.11, 2.048], [-6.02, 8.11, 2.048], [-6.02, 1.158, 2.048], [-8.027, 4.634, 2.048], [-2.007, 1.158, 4.506], [-4.013, 4.634, 4.506], [-8.027, -2.317, 4.506], [-10.033, 1.158, 4.506], [-2.007, 8.11, 4.506], [-6.02, 8.11, 4.506], [-6.02, 1.158, 4.506], [-8.027, 4.634, 4.506], [-10.033, -1.158, 5.325], [-2.007, 5.793, 5.325], [-6.02, -1.158, 5.325], [-8.027, 2.317, 5.325], [-10.033, 5.793, 5.325], [-4.013, 9.268, 5.325], [-4.013, 2.317, 5.325], [-6.02, 5.793, 5.325], [-5.94, 5.879, 7.746], [-4.036, 2.339, 7.78], [-10.042, 5.705, 7.752], [-2.023, 5.841, 7.793], [-3.946, 9.249, 7.814], [-8.03, 2.336, 7.815], [-6.06, -1.22, 7.817], [-9.962, -1.115, 7.83], [-4.01, -0.033, 8.463], [-6.02, 3.586, 8.521], [-2.022, 3.514, 8.53], [-8.034, 6.826, 8.576], [-11.956, 6.957, 8.627], [-10.042, 3.42, 8.754], [-7.969, 0.065, 8.785], [-3.977, 6.989, 8.812], [-9.509, 0.638, 10.79], [-5.985, 4.411, 10.846], [-4.261, -0.292, 10.842], [-2.413, 3.969, 10.903], [-8.436, 5.981, 10.885], [-11.366, 6.428, 10.973], [-7.043, -0.069, 11.144], [-10.12, 3.277, 11.361], [-3.919, 7.315, 11.384], [-6.606, 2.158, 11.731], [-2.836, 1.659, 11.762], [-7.928, 8.354, 11.877], [-8.734, -1.669, 11.882], [-8.032, 4.058, 12.189], [-1.883, 8.047, 12.241], [-4.445, 3.33, 12.266], [-0.785, 2.816, 12.342], [-5.616, 8.513, 12.358], [-2.307, 5.35, 13.258], [-6.011, 5.902, 13.28], [-1.254, -0.002, 13.322], [-9.686, 6.384, 13.328], [-5.006, 0.591, 13.38], [-8.671, 1.244, 13.382], [-10.098, 3.591, 13.795], [-3.793, 7.608, 13.88], [-6.431, 2.996, 13.979], [-2.78, 2.406, 14.011], [-9.198, -1.613, 14.144], [-7.451, 8.234, 14.147], [-7.15, -0.818, 14.457], [-8.109, 4.375, 14.451], [-4.425, 3.841, 14.465], [-1.761, 8.389, 14.484], [-0.802, 3.304, 14.537], [-5.404, 9.02, 14.538], [-10.467, 1.954, 15.379], [-4.112, 5.927, 15.384], [-6.77, 1.276, 15.438], [-3.065, 0.69, 15.424], [-7.785, 6.449, 15.427], [-11.464, 7.014, 15.431], [-7.429, -2.534, 15.865], [-8.422, 2.7, 15.88], [-1.058, 1.538, 15.888], [-2.128, 6.754, 15.921], [-4.741, 2.107, 15.856], [-5.767, 7.313, 15.911], [-9.904, 5.052, 16.745], [-8.908, -0.128, 16.754], [-3.544, 9.119, 16.778], [-2.55, 3.928, 16.73], [-5.226, -0.726, 16.765], [-6.217, 4.474, 16.726], [-7.706, 6.888, 17.622], [-6.686, 1.69, 17.631], [-9.359, -2.963, 17.617], [-10.379, 2.279, 17.598], [-2.991, 1.1, 17.613], [-4.04, 6.33, 17.608], [-7.355, -2.14, 18.098], [-8.354, 3.079, 18.092], [-0.986, 1.903, 18.112], [-2.008, 7.146, 18.116], [-4.662, 2.486, 18.081], [-5.692, 7.726, 18.115], [-6.991, -0.055, 18.982], [-7.998, 5.164, 18.982], [-10.677, 0.532, 18.955], [-11.669, 5.755, 19.009], [-4.321, 4.574, 18.959], [-3.306, -0.618, 19.005], [-9.652, 6.559, 19.485], [-8.658, 1.336, 19.436], [-1.293, 0.181, 19.502], [-2.31, 5.39, 19.42], [-4.976, 0.764, 19.447], [-5.976, 5.968, 19.445], [-10.121, 3.766, 20.31], [-9.122, -1.456, 20.317], [-3.775, 7.819, 20.33], [-2.761, 2.59, 20.313], [-7.45, 8.394, 20.326], [-6.442, 3.184, 20.318]]}}], "notes_on_the_results": {"notes": ["at hole barriers under 0.02 eV the Fermi level is inside r²SCAN's own valence band, whose holes may hold the barrier up", "the search could add or remove atoms at the chemical potentials given, as if from a reservoir, and the interface energy includes what that gained; had the two crystals been their only source, with pure elements left over, the same cells would give 1.80 J/m², or less if those elements reacted in turn"]}, "run_times": ["structure search with the learned potential PET-MAD, 6 runs (162 to 224 atoms): 705 to 1,452 s each on 16 vCPUs (AMD EPYC).", "r²SCAN relaxation in our DFT code, 2 runs (195 to 197 atoms): 386 to 394 s each on 16 vCPUs (Intel Xeon).", "r²SCAN single point in our DFT code (197 atoms): 900 s on 60 vCPUs (AMD EPYC).", "r²SCAN single point in our DFT code, 2 runs (195 to 224 atoms): 513 to 556 s each on 60 vCPUs (Intel Xeon).", "r²SCAN relaxation in our DFT code (224 atoms): 219 s on 60 vCPUs (AMD EPYC)."]}